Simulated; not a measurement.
{"material": "amorphous B₀.₉Mg₀.₁O₁.₄₅ on GaN", "family": "amorphous insulators on GaN and silicon carbide", "design": {"channel": "GaN", "host": "B", "guest": "Mg", "share": 0.1, "nitrogen": 0}, "what": "one periodic stack of amorphous B₀.₉Mg₀.₁O₁.₄₅ and GaN(0001), with two interfaces", "formula": "Ga120Mg6B52H18N120O93", "method": "Quenched from the melt with the learned potential PET-MAD, and partly relaxed in r²SCAN with the channel's inner planes held. The barriers use this stack's line-up, HSE06 edges for the channel, and dielectric-dependent PBE0 edges for the vibrating glass. The channel is two mirrored halves, whose backs are capped with hydrogen and face each other across a gap.", "check_against_measurements": {"summary": "Barriers for holes were compared with 18 photoemission values from three groups, mostly of simple oxides on GaN. A change of insulator within one group's values was 0.63 eV off, against 1.03 eV for predicting no change, but among the metal oxides alone it was hardly better than predicting no change. Barriers for electrons failed the same check (1.6 eV off, no better than no change), and oxynitrides, the interface's own dipole and the other properties are unchecked.", "properties": {"barrier for holes": {"bar": "missed, with an error in a change of 0.63 eV, where 0.5 was allowed and predicting no change gives 1.03", "least_change_taken_as_resolved": "0.65 eV"}}, "failed": {"barrier for electrons": "an error in a change of 1.63 eV, against a bar of 0.50 and 1.60 for predicting no change"}}, "known_limit": "Against 12 measured cases on GaN and SiC, ten of this method's conduction edges were within about 0.8 eV, as often high as low. MgO's was about 3 eV too low, and that of an oxide of Al and Ti 1.5 eV too high. So a change in the barrier for electrons between insulators was no better than predicting none.", "caveats": ["By our own rule, a cell is partly crystallised if its cations' strongest Bragg peak is over half a perfect crystal's. Glassy ones have 0.15 to 0.4 of it, and some lie between.", "The hybrid's gaps of these glasses can miss those of real films by about 2 eV either way. Silica's is 9.9 eV against a measured 8.9 (Afanas'ev and Stesmans, 2000), and MgO's barriers on GaN are 2.3 eV for holes and 0.1 for electrons, against a measured 1.2 and 2.8 (Supardan and colleagues, 2019)."], "quench_ps": 13.8, "partly_crystallised": false, "strongest_bragg_peak_of_the_cations": 0.138, "barriers_ev": {"electrons": 4.761, "holes": 1.632}, "r2scan_gap_at_one_k_point_ev": 1.104, "largest_force_left_ev_angstrom": 0.272, "structure_from_learned_potential": {"lattice_angstrom": [[9.567, 5.524, 0.0], [-9.567, 5.524, 0.0], [0.0, 0.0, 49.237]], "sites_fractional": [["Ga", 0.0039, 0.5004, 0.5703], ["Ga", 0.1626, 0.8325, 0.5694], ["Ga", 0.0051, 0.0074, 0.5705], ["Ga", 0.164, 0.3279, 0.5691], ["Ga", 0.3358, 0.6686, 0.5696], ["Ga", 0.3351, 0.167, 0.5693], ["Ga", 0.5012, 0.4976, 0.5628], ["Ga", 0.6601, 0.8294, 0.569], ["Ga", 0.4983, 0.0015, 0.5701], ["Ga", 0.6765, 0.3366, 0.5706], ["Ga", 0.8409, 0.6721, 0.5696], ["Ga", 0.833, 0.1667, 0.5713], ["N", 0.1692, 0.6662, 0.5574], ["N", 0.3303, 0.9983, 0.557], ["N", 0.1715, 0.1686, 0.5555], ["N", 0.3333, 0.4982, 0.5568], ["N", 0.4983, 0.8343, 0.5563], ["N", 0.5079, 0.3338, 0.5568], ["N", 0.67, 0.6659, 0.5565], ["N", 0.8302, 0.9977, 0.5586], ["N", 0.6659, 0.1656, 0.5569], ["N", 0.8403, 0.5064, 0.5567], ["N", 0.0003, 0.8401, 0.5561], ["N", 0.0005, 0.3324, 0.5562], ["Ga", 0.1664, 0.6662, 0.5174], ["Ga", 0.3329, 0.9994, 0.5173], ["Ga", 0.1671, 0.1666, 0.5167], ["Ga", 0.3313, 0.4995, 0.5164], ["Ga", 0.4996, 0.8339, 0.5169], ["Ga", 0.5013, 0.3314, 0.5164], ["Ga", 0.6692, 0.6683, 0.5163], ["Ga", 0.8336, 0.0007, 0.5179], ["Ga", 0.6668, 0.1662, 0.5175], ["Ga", 0.8345, 0.5008, 0.5173], ["Ga", 0.0004, 0.8349, 0.517], ["Ga", 0.9994, 0.333, 0.5171], ["N", 0.0, 0.5, 0.5041], ["N", 0.1667, 0.8333, 0.5041], ["N", 0.0, 0.0, 0.5041], ["N", 0.1667, 0.3333, 0.5041], ["N", 0.3333, 0.6667, 0.5041], ["N", 0.3333, 0.1667, 0.5041], ["N", 0.5, 0.5, 0.5041], ["N", 0.6667, 0.8333, 0.5041], ["N", 0.5, 0.0, 0.5041], ["N", 0.6667, 0.3333, 0.5041], ["N", 0.8333, 0.6667, 0.5041], ["N", 0.8333, 0.1667, 0.5041], ["Ga", 0.0, 0.5, 0.4643], ["Ga", 0.1667, 0.8333, 0.4643], ["Ga", 0.0, 0.0, 0.4643], ["Ga", 0.1667, 0.3333, 0.4643], ["Ga", 0.3333, 0.6667, 0.4643], ["Ga", 0.3333, 0.1667, 0.4643], ["Ga", 0.5, 0.5, 0.4643], ["Ga", 0.6667, 0.8333, 0.4643], ["Ga", 0.5, 0.0, 0.4643], ["Ga", 0.6667, 0.3333, 0.4643], ["Ga", 0.8333, 0.6667, 0.4643], ["Ga", 0.8333, 0.1667, 0.4643], ["N", 0.1667, 0.6667, 0.4513], ["N", 0.3333, 1.0, 0.4513], ["N", 0.1667, 0.1667, 0.4513], ["N", 0.3333, 0.5, 0.4513], ["N", 0.5, 0.8333, 0.4513], ["N", 0.5, 0.3333, 0.4513], ["N", 0.6667, 0.6667, 0.4513], ["N", 0.8333, 1.0, 0.4513], ["N", 0.6667, 0.1667, 0.4513], ["N", 0.8333, 0.5, 0.4513], ["N", 0.0, 0.8333, 0.4513], ["N", 1.0, 0.3333, 0.4513], ["Ga", 0.1667, 0.6667, 0.4116], ["Ga", 0.3333, 1.0, 0.4116], ["Ga", 0.1667, 0.1667, 0.4116], ["Ga", 0.3333, 0.5, 0.4116], ["Ga", 0.5, 0.8333, 0.4116], ["Ga", 0.5, 0.3333, 0.4116], ["Ga", 0.6667, 0.6667, 0.4116], ["Ga", 0.8333, 1.0, 0.4116], ["Ga", 0.6667, 0.1667, 0.4116], ["Ga", 0.8333, 0.5, 0.4116], ["Ga", 0.0, 0.8333, 0.4116], ["Ga", 1.0, 0.3333, 0.4116], ["N", 0.0, 0.5, 0.3986], ["N", 0.1667, 0.8333, 0.3986], ["N", 0.0, 0.0, 0.3986], ["N", 0.1667, 0.3333, 0.3986], ["N", 0.3333, 0.6667, 0.3986], ["N", 0.3333, 0.1667, 0.3986], ["N", 0.5, 0.5, 0.3986], ["N", 0.6667, 0.8333, 0.3986], ["N", 0.5, 0.0, 0.3986], ["N", 0.6667, 0.3333, 0.3986], ["N", 0.8333, 0.6667, 0.3986], ["N", 0.8333, 0.1667, 0.3986], ["Ga", 0.0, 0.5, 0.3589], ["Ga", 0.1667, 0.8333, 0.3589], ["Ga", 0.0, 0.0, 0.3589], ["Ga", 0.1667, 0.3333, 0.3589], ["Ga", 0.3333, 0.6667, 0.3589], ["Ga", 0.3333, 0.1667, 0.3589], ["Ga", 0.5, 0.5, 0.3589], ["Ga", 0.6667, 0.8333, 0.3589], ["Ga", 0.5, 0.0, 0.3589], ["Ga", 0.6667, 0.3333, 0.3589], ["Ga", 0.8333, 0.6667, 0.3589], ["Ga", 0.8333, 0.1667, 0.3589], ["N", 0.1667, 0.6667, 0.3459], ["N", 0.3333, 1.0, 0.3459], ["N", 0.1667, 0.1667, 0.3459], ["N", 0.3333, 0.5, 0.3459], ["N", 0.5, 0.8333, 0.3459], ["N", 0.5, 0.3333, 0.3459], ["N", 0.6667, 0.6667, 0.3459], ["N", 0.8333, 1.0, 0.3459], ["N", 0.6667, 0.1667, 0.3459], ["N", 0.8333, 0.5, 0.3459], ["N", 0.0, 0.8333, 0.3459], ["N", 1.0, 0.3333, 0.3459], ["H", 0.3333, 1.0, 0.3251], ["H", 0.1667, 0.1667, 0.3251], ["H", 0.3333, 0.5, 0.3251], ["H", 0.5, 0.8333, 0.3251], ["H", 0.6667, 0.6667, 0.3251], ["H", 0.6667, 0.1667, 0.3251], ["H", 0.8333, 0.5, 0.3251], ["H", 0.0, 0.8333, 0.3251], ["H", 1.0, 0.3333, 0.3251], ["Ga", 0.9955, 0.4937, 0.0011], ["Ga", 0.1689, 0.8269, 0.0018], ["Ga", 0.0035, 0.0065, 0.9998], ["Ga", 0.1739, 0.3379, 0.0007], ["Ga", 0.3379, 0.667, 0.0011], ["Ga", 0.3258, 0.1555, 0.9999], ["Ga", 0.493, 0.4902, 0.0012], ["Ga", 0.6745, 0.8243, 0.0007], ["Ga", 0.5054, 0.0023, 0.9998], ["Ga", 0.6633, 0.328, 0.999], ["Ga", 0.8241, 0.6682, 0.9999], ["Ga", 0.8364, 0.1634, 0.0011], ["N", 0.1662, 0.6621, 0.0134], ["N", 0.3324, 0.9921, 0.0132], ["N", 0.1663, 0.1673, 0.0139], ["N", 0.3344, 0.5026, 0.0149], ["N", 0.5096, 0.8357, 0.0115], ["N", 0.4932, 0.3215, 0.0126], ["N", 0.6585, 0.6545, 0.0152], ["N", 0.8345, 0.9946, 0.0135], ["N", 0.6731, 0.1685, 0.0133], ["N", 0.8304, 0.5026, 0.0124], ["N", 0.0011, 0.8334, 0.0097], ["N", 0.0026, 0.3314, 0.013], ["Ga", 0.1667, 0.6656, 0.0531], ["Ga", 0.3338, 0.9997, 0.0529], ["Ga", 0.167, 0.1673, 0.053], ["Ga", 0.3335, 0.5002, 0.0535], ["Ga", 0.5018, 0.8341, 0.0523], ["Ga", 0.4993, 0.3316, 0.0523], ["Ga", 0.6652, 0.6647, 0.0538], ["Ga", 0.8335, 0.9995, 0.053], ["Ga", 0.6679, 0.1677, 0.0527], ["Ga", 0.8323, 0.5002, 0.0523], ["Ga", 0.9998, 0.8334, 0.0524], ["Ga", 0.0009, 0.3331, 0.0528], ["N", 0.0, 0.5, 0.0657], ["N", 0.1667, 0.8333, 0.0657], ["N", 0.0, 0.0, 0.0657], ["N", 0.1667, 0.3333, 0.0657], ["N", 0.3333, 0.6667, 0.0657], ["N", 0.3333, 0.1667, 0.0657], ["N", 0.5, 0.5, 0.0657], ["N", 0.6667, 0.8333, 0.0657], ["N", 0.5, 0.0, 0.0657], ["N", 0.6667, 0.3333, 0.0657], ["N", 0.8333, 0.6667, 0.0657], ["N", 0.8333, 0.1667, 0.0657], ["Ga", 0.0, 0.5, 0.1055], ["Ga", 0.1667, 0.8333, 0.1055], ["Ga", 0.0, 0.0, 0.1055], ["Ga", 0.1667, 0.3333, 0.1055], ["Ga", 0.3333, 0.6667, 0.1055], ["Ga", 0.3333, 0.1667, 0.1055], ["Ga", 0.5, 0.5, 0.1055], ["Ga", 0.6667, 0.8333, 0.1055], ["Ga", 0.5, 0.0, 0.1055], ["Ga", 0.6667, 0.3333, 0.1055], ["Ga", 0.8333, 0.6667, 0.1055], ["Ga", 0.8333, 0.1667, 0.1055], ["N", 0.1667, 0.6667, 0.1185], ["N", 0.3333, 1.0, 0.1185], ["N", 0.1667, 0.1667, 0.1185], ["N", 0.3333, 0.5, 0.1185], ["N", 0.5, 0.8333, 0.1185], ["N", 0.5, 0.3333, 0.1185], ["N", 0.6667, 0.6667, 0.1185], ["N", 0.8333, 1.0, 0.1185], ["N", 0.6667, 0.1667, 0.1185], ["N", 0.8333, 0.5, 0.1185], ["N", 0.0, 0.8333, 0.1185], ["N", 1.0, 0.3333, 0.1185], ["Ga", 0.1667, 0.6667, 0.1582], ["Ga", 0.3333, 1.0, 0.1582], ["Ga", 0.1667, 0.1667, 0.1582], ["Ga", 0.3333, 0.5, 0.1582], ["Ga", 0.5, 0.8333, 0.1582], ["Ga", 0.5, 0.3333, 0.1582], ["Ga", 0.6667, 0.6667, 0.1582], ["Ga", 0.8333, 1.0, 0.1582], ["Ga", 0.6667, 0.1667, 0.1582], ["Ga", 0.8333, 0.5, 0.1582], ["Ga", 0.0, 0.8333, 0.1582], ["Ga", 1.0, 0.3333, 0.1582], ["N", 0.0, 0.5, 0.1712], ["N", 0.1667, 0.8333, 0.1712], ["N", 0.0, 0.0, 0.1712], ["N", 0.1667, 0.3333, 0.1712], ["N", 0.3333, 0.6667, 0.1712], ["N", 0.3333, 0.1667, 0.1712], ["N", 0.5, 0.5, 0.1712], ["N", 0.6667, 0.8333, 0.1712], ["N", 0.5, 0.0, 0.1712], ["N", 0.6667, 0.3333, 0.1712], ["N", 0.8333, 0.6667, 0.1712], ["N", 0.8333, 0.1667, 0.1712], ["Ga", 0.0, 0.5, 0.211], ["Ga", 0.1667, 0.8333, 0.211], ["Ga", 0.0, 0.0, 0.211], ["Ga", 0.1667, 0.3333, 0.211], ["Ga", 0.3333, 0.6667, 0.211], ["Ga", 0.3333, 0.1667, 0.211], ["Ga", 0.5, 0.5, 0.211], ["Ga", 0.6667, 0.8333, 0.211], ["Ga", 0.5, 0.0, 0.211], ["Ga", 0.6667, 0.3333, 0.211], ["Ga", 0.8333, 0.6667, 0.211], ["Ga", 0.8333, 0.1667, 0.211], ["N", 0.1667, 0.6667, 0.224], ["N", 0.3333, 1.0, 0.224], ["N", 0.1667, 0.1667, 0.224], ["N", 0.3333, 0.5, 0.224], ["N", 0.5, 0.8333, 0.224], ["N", 0.5, 0.3333, 0.224], ["N", 0.6667, 0.6667, 0.224], ["N", 0.8333, 1.0, 0.224], ["N", 0.6667, 0.1667, 0.224], ["N", 0.8333, 0.5, 0.224], ["N", 0.0, 0.8333, 0.224], ["N", 1.0, 0.3333, 0.224], ["H", 0.3333, 1.0, 0.2447], ["H", 0.1667, 0.1667, 0.2447], ["H", 0.3333, 0.5, 0.2447], ["H", 0.5, 0.8333, 0.2447], ["H", 0.6667, 0.6667, 0.2447], ["H", 0.6667, 0.1667, 0.2447], ["H", 0.8333, 0.5, 0.2447], ["H", 0.0, 0.8333, 0.2447], ["H", 1.0, 0.3333, 0.2447], ["O", 0.5078, 0.3586, 0.6369], ["O", 0.2483, 0.0851, 0.966], ["O", 0.1561, 0.7229, 0.9554], ["O", 0.1955, 0.5793, 0.9256], ["Mg", 0.251, 0.0888, 0.721], ["B", 0.0607, 0.2435, 0.9025], ["B", 0.545, 0.0814, 0.9404], ["O", 0.7836, 0.304, 0.6846], ["O", 0.4238, 0.9131, 0.7891], ["B", 0.2241, 0.085, 0.7789], ["O", 0.6823, 0.3466, 0.7235], ["O", 0.6914, 0.8409, 0.9304], ["O", 0.4761, 0.9523, 0.715], ["B", 0.7963, 0.5788, 0.9313], ["O", 0.3536, 0.2002, 0.6051], ["O", 0.7976, 0.5008, 0.8504], ["B", 0.3207, 0.8635, 0.7695], ["O", 0.6626, 0.0506, 0.7993], ["B", 0.8103, 0.6995, 0.7654], ["O", 0.0322, 0.053, 0.6064], ["O", 0.0577, 0.2707, 0.7418], ["O", 0.7485, 0.2759, 0.8625], ["O", 0.8863, 0.1337, 0.8179], ["B", 0.229, 0.4822, 0.9171], ["O", 0.9223, 0.6534, 0.945], ["B", 0.1055, 0.5604, 0.8545], ["O", 0.8415, 0.7232, 0.8351], ["B", 0.8493, 0.4206, 0.8604], ["B", 0.5543, 0.2882, 0.7345], ["B", 0.6211, 0.2198, 0.8543], ["B", 0.3034, 0.8394, 0.6709], ["O", 0.0016, 0.736, 0.6468], ["B", 0.4319, 0.9937, 0.6304], ["O", 0.4989, 0.1631, 0.8467], ["O", 0.1988, 0.4365, 0.7083], ["B", 0.8753, 0.8091, 0.8888], ["B", 0.7265, 0.754, 0.9436], ["O", 0.6199, 0.6347, 0.8154], ["O", 0.4942, 0.5266, 0.7748], ["O", 0.8396, 0.0342, 0.6728], ["O", 0.863, 0.7041, 0.6074], ["O", 0.153, 0.309, 0.6065], ["O", 0.2016, 0.6598, 0.8727], ["O", 0.1819, 0.0995, 0.7562], ["O", 0.1696, 0.507, 0.7524], ["B", 0.4779, 0.6857, 0.617], ["O", 0.6073, 0.7609, 0.6042], ["O", 0.0613, 0.1415, 0.884], ["O", 0.4423, 0.1157, 0.6396], ["B", 0.5773, 0.4815, 0.7639], ["O", 0.4725, 0.4907, 0.9648], ["Mg", 0.1464, 0.4522, 0.6303], ["O", 0.1149, 0.7916, 0.6049], ["B", 0.347, 0.444, 0.9528], ["O", 0.0585, 0.3768, 0.6671], ["O", 0.0883, 0.2508, 0.7899], ["O", 0.9795, 0.4612, 0.8674], ["B", 0.949, 0.1352, 0.9496], ["O", 0.2008, 0.1477, 0.6896], ["B", 0.5102, 0.6104, 0.7972], ["Mg", 0.3064, 0.0253, 0.8371], ["O", 0.1436, 0.3792, 0.8985], ["Mg", 0.2932, 0.7065, 0.8128], ["B", 0.2523, 0.6469, 0.7522], ["B", 0.5927, 0.4143, 0.6594], ["O", 0.9921, 0.9069, 0.9026], ["O", 0.671, 0.3734, 0.9638], ["B", 0.1391, 0.1028, 0.6661], ["O", 0.1474, 0.1945, 0.6458], ["B", 0.0897, 0.8574, 0.6607], ["B", 0.7589, 0.7043, 0.8127], ["O", 0.5732, 0.8597, 0.8912], ["O", 0.5104, 0.3486, 0.7532], ["B", 0.8277, 0.7737, 0.7188], ["B", 0.0288, 0.1986, 0.8146], ["B", 0.0154, 0.614, 0.9534], ["O", 0.2248, 0.7207, 0.7724], ["Mg", 0.8839, 0.2165, 0.6784], ["O", 0.8554, 0.1452, 0.9646], ["O", 0.4743, 0.9734, 0.6061], ["O", 0.3726, 0.8833, 0.8873], ["B", 0.4354, 0.5826, 0.6656], ["B", 0.0049, 0.2241, 0.7672], ["B", 0.6913, 0.3289, 0.6956], ["B", 0.1441, 0.4046, 0.7337], ["O", 0.3844, 0.8825, 0.6485], ["O", 0.5118, 0.0761, 0.9669], ["B", 0.8027, 0.1108, 0.7953], ["B", 0.8169, 0.9148, 0.6826], ["O", 0.3224, 0.7558, 0.6892], ["B", 0.9948, 0.7445, 0.619], ["B", 0.1783, 0.4353, 0.6812], ["O", 0.6153, 0.2071, 0.9268], ["B", 0.1579, 0.0903, 0.9491], ["O", 0.2172, 0.3556, 0.9644], ["O", 0.7368, 0.3569, 0.6059], ["O", 0.8843, 0.7772, 0.7438], ["O", 0.3192, 0.9402, 0.7487], ["O", 0.7481, 0.4501, 0.92], ["B", 0.8369, 0.6376, 0.8549], ["B", 0.2403, 0.6625, 0.9484], ["B", 0.6753, 0.8425, 0.9024], ["O", 0.8694, 0.9018, 0.7076], ["B", 0.6658, 0.6476, 0.6825], ["O", 0.5874, 0.3353, 0.6804], ["B", 0.6759, 0.3388, 0.9377], ["O", 0.3013, 0.8482, 0.841], ["Mg", 0.7212, 0.7115, 0.6329], ["O", 0.3469, 0.6391, 0.6069], ["O", 0.1269, 0.5543, 0.8286], ["B", 0.0861, 0.0426, 0.9009], ["O", 0.7196, 0.5585, 0.7635], ["O", 0.1788, 0.1082, 0.9217], ["O", 0.9876, 0.4597, 0.6082], ["O", 0.8315, 0.7684, 0.7895], ["O", 0.9803, 0.4887, 0.964], ["O", 0.061, 0.9613, 0.6588], ["O", 0.8626, 0.1484, 0.7702], ["O", 0.4525, 0.1528, 0.7265], ["O", 0.3441, 0.4795, 0.9259], ["B", 0.2927, 0.7956, 0.8661], ["B", 0.1265, 0.1392, 0.8573], ["B", 0.4367, 0.2236, 0.627], ["O", 0.1861, 0.0637, 0.8614], ["O", 0.7348, 0.7879, 0.6689], ["O", 0.7652, 0.7784, 0.9707], ["O", 0.3605, 0.7221, 0.735], ["O", 0.262, 0.0654, 0.8017], ["O", 0.7329, 0.6511, 0.7072], ["B", 0.1094, 0.1777, 0.619], ["O", 0.573, 0.0795, 0.7568], ["O", 0.6763, 0.5588, 0.66], ["B", 0.485, 0.9028, 0.9017], ["O", 0.8796, 0.6941, 0.8803], ["O", 0.112, 0.2068, 0.8361], ["B", 0.8499, 0.3388, 0.6088], ["O", 0.1983, 0.8686, 0.6764], ["O", 0.0251, 0.068, 0.9602], ["B", 0.4632, 0.0337, 0.7366], ["O", 0.7217, 0.6462, 0.9293], ["O", 0.5018, 0.6437, 0.6414], ["O", 0.4259, 0.6577, 0.8022], ["O", 0.5142, 0.5931, 0.6869], ["B", 0.5569, 0.0186, 0.7809], ["O", 0.8402, 0.2103, 0.6076], ["O", 0.2921, 0.51, 0.6634], ["O", 0.5101, 0.9611, 0.9268], ["O", 0.7631, 0.8265, 0.8851], ["O", 0.9726, 0.1791, 0.9234], ["B", 0.3891, 0.8123, 0.7133], ["O", 0.346, 0.6799, 0.9641]]}, "structure_after_r2scan": {"lattice_angstrom": [[9.567, 5.524, 0.0], [-9.567, 5.524, 0.0], [0.0, 0.0, 49.237]], "sites_fractional": [["Ga", 0.0042, 0.5004, 0.5709], ["Ga", 0.1613, 0.8318, 0.5704], ["Ga", 0.0065, 0.0067, 0.5709], ["Ga", 0.1642, 0.3285, 0.5685], ["Ga", 0.3368, 0.6703, 0.5695], ["Ga", 0.3362, 0.1686, 0.5703], ["Ga", 0.5007, 0.4978, 0.5635], ["Ga", 0.6607, 0.8295, 0.5698], ["Ga", 0.4995, 0.0024, 0.5699], ["Ga", 0.6763, 0.3365, 0.5703], ["Ga", 0.8391, 0.6714, 0.5691], ["Ga", 0.8328, 0.1669, 0.571], ["N", 0.1687, 0.6668, 0.5577], ["N", 0.3297, 0.9986, 0.5575], ["N", 0.1723, 0.1684, 0.5557], ["N", 0.3332, 0.4987, 0.5566], ["N", 0.5003, 0.8356, 0.5561], ["N", 0.508, 0.3344, 0.5567], ["N", 0.6687, 0.6661, 0.5563], ["N", 0.8317, 0.9981, 0.5589], ["N", 0.6667, 0.1664, 0.5565], ["N", 0.841, 0.5063, 0.5566], ["N", 0.0005, 0.8398, 0.556], ["N", 0.0003, 0.3331, 0.5561], ["Ga", 0.1661, 0.6663, 0.5177], ["Ga", 0.3325, 0.9994, 0.5178], ["Ga", 0.1673, 0.1664, 0.5169], ["Ga", 0.3315, 0.4996, 0.5165], ["Ga", 0.5, 0.8342, 0.517], ["Ga", 0.5013, 0.3315, 0.5167], ["Ga", 0.6689, 0.6682, 0.5164], ["Ga", 0.8336, 0.0006, 0.5182], ["Ga", 0.6668, 0.1663, 0.5174], ["Ga", 0.8348, 0.5009, 0.5174], ["Ga", 0.0006, 0.835, 0.5171], ["Ga", 0.9993, 0.3333, 0.5172], ["N", 0.0, 0.5, 0.5041], ["N", 0.1667, 0.8333, 0.5041], ["N", 0.0, 0.0, 0.5041], ["N", 0.1667, 0.3333, 0.5041], ["N", 0.3333, 0.6667, 0.5041], ["N", 0.3333, 0.1667, 0.5041], ["N", 0.5, 0.5, 0.5041], ["N", 0.6667, 0.8333, 0.5041], ["N", 0.5, 0.0, 0.5041], ["N", 0.6667, 0.3333, 0.5041], ["N", 0.8333, 0.6667, 0.5041], ["N", 0.8333, 0.1667, 0.5041], ["Ga", 0.0, 0.5, 0.4643], ["Ga", 0.1667, 0.8333, 0.4643], ["Ga", 0.0, 0.0, 0.4643], ["Ga", 0.1667, 0.3333, 0.4643], ["Ga", 0.3333, 0.6667, 0.4643], ["Ga", 0.3333, 0.1667, 0.4643], ["Ga", 0.5, 0.5, 0.4643], ["Ga", 0.6667, 0.8333, 0.4643], ["Ga", 0.5, 0.0, 0.4643], ["Ga", 0.6667, 0.3333, 0.4643], ["Ga", 0.8333, 0.6667, 0.4643], ["Ga", 0.8333, 0.1667, 0.4643], ["N", 0.1667, 0.6667, 0.4513], ["N", 0.3333, 1.0, 0.4513], ["N", 0.1667, 0.1667, 0.4513], ["N", 0.3333, 0.5, 0.4513], ["N", 0.5, 0.8333, 0.4513], ["N", 0.5, 0.3333, 0.4513], ["N", 0.6667, 0.6667, 0.4513], ["N", 0.8333, 1.0, 0.4513], ["N", 0.6667, 0.1667, 0.4513], ["N", 0.8333, 0.5, 0.4513], ["N", 0.0, 0.8333, 0.4513], ["N", 1.0, 0.3333, 0.4513], ["Ga", 0.1667, 0.6667, 0.4116], ["Ga", 0.3333, 1.0, 0.4116], ["Ga", 0.1667, 0.1667, 0.4116], ["Ga", 0.3333, 0.5, 0.4116], ["Ga", 0.5, 0.8333, 0.4116], ["Ga", 0.5, 0.3333, 0.4116], ["Ga", 0.6667, 0.6667, 0.4116], ["Ga", 0.8333, 1.0, 0.4116], ["Ga", 0.6667, 0.1667, 0.4116], ["Ga", 0.8333, 0.5, 0.4116], ["Ga", 0.0, 0.8333, 0.4116], ["Ga", 1.0, 0.3333, 0.4116], ["N", 0.0, 0.5, 0.3986], ["N", 0.1667, 0.8333, 0.3986], ["N", 0.0, 0.0, 0.3986], ["N", 0.1667, 0.3333, 0.3986], ["N", 0.3333, 0.6667, 0.3986], ["N", 0.3333, 0.1667, 0.3986], ["N", 0.5, 0.5, 0.3986], ["N", 0.6667, 0.8333, 0.3986], ["N", 0.5, 0.0, 0.3986], ["N", 0.6667, 0.3333, 0.3986], ["N", 0.8333, 0.6667, 0.3986], ["N", 0.8333, 0.1667, 0.3986], ["Ga", 0.0, 0.5, 0.3589], ["Ga", 0.1667, 0.8333, 0.3589], ["Ga", 0.0, 0.0, 0.3589], ["Ga", 0.1667, 0.3333, 0.3589], ["Ga", 0.3333, 0.6667, 0.3589], ["Ga", 0.3333, 0.1667, 0.3589], ["Ga", 0.5, 0.5, 0.3589], ["Ga", 0.6667, 0.8333, 0.3589], ["Ga", 0.5, 0.0, 0.3589], ["Ga", 0.6667, 0.3333, 0.3589], ["Ga", 0.8333, 0.6667, 0.3589], ["Ga", 0.8333, 0.1667, 0.3589], ["N", 0.1667, 0.6667, 0.3459], ["N", 0.3333, 1.0, 0.3459], ["N", 0.1667, 0.1667, 0.3459], ["N", 0.3333, 0.5, 0.3459], ["N", 0.5, 0.8333, 0.3459], ["N", 0.5, 0.3333, 0.3459], ["N", 0.6667, 0.6667, 0.3459], ["N", 0.8333, 1.0, 0.3459], ["N", 0.6667, 0.1667, 0.3459], ["N", 0.8333, 0.5, 0.3459], ["N", 0.0, 0.8333, 0.3459], ["N", 1.0, 0.3333, 0.3459], ["H", 0.3333, 1.0, 0.3251], ["H", 0.1667, 0.1667, 0.3251], ["H", 0.3333, 0.5, 0.3251], ["H", 0.5, 0.8333, 0.3251], ["H", 0.6667, 0.6667, 0.3251], ["H", 0.6667, 0.1667, 0.3251], ["H", 0.8333, 0.5, 0.3251], ["H", 0.0, 0.8333, 0.3251], ["H", 1.0, 0.3333, 0.3251], ["Ga", 0.9963, 0.4964, 0.0014], ["Ga", 0.1682, 0.8261, 0.9993], ["Ga", 0.0023, 0.0072, 0.9992], ["Ga", 0.1727, 0.3394, 0.0004], ["Ga", 0.3378, 0.6712, 0.0022], ["Ga", 0.3252, 0.1566, 0.999], ["Ga", 0.4923, 0.4924, 0.0001], ["Ga", 0.6732, 0.8267, 0.0005], ["Ga", 0.5044, 0.0028, 0.9994], ["Ga", 0.6623, 0.3286, 0.9989], ["Ga", 0.8243, 0.6674, 0.0012], ["Ga", 0.8361, 0.1645, 0.0007], ["N", 0.1652, 0.6636, 0.0142], ["N", 0.3308, 0.9926, 0.0125], ["N", 0.1659, 0.1683, 0.0135], ["N", 0.3344, 0.5046, 0.0147], ["N", 0.511, 0.839, 0.0124], ["N", 0.4921, 0.3237, 0.0122], ["N", 0.6582, 0.6557, 0.0149], ["N", 0.835, 0.9963, 0.0135], ["N", 0.6726, 0.1694, 0.0132], ["N", 0.8296, 0.5019, 0.013], ["N", 0.0007, 0.8344, 0.0096], ["N", 0.0019, 0.333, 0.013], ["Ga", 0.1664, 0.6662, 0.0532], ["Ga", 0.3331, 0.9993, 0.0523], ["Ga", 0.167, 0.1674, 0.0527], ["Ga", 0.3335, 0.5004, 0.0533], ["Ga", 0.5023, 0.8351, 0.0525], ["Ga", 0.4988, 0.3319, 0.052], ["Ga", 0.6647, 0.6647, 0.0536], ["Ga", 0.8336, 0.9997, 0.0528], ["Ga", 0.6678, 0.1677, 0.0525], ["Ga", 0.8322, 0.4998, 0.0526], ["Ga", 0.0006, 0.834, 0.052], ["Ga", 0.0007, 0.3333, 0.0526], ["N", 0.0, 0.5, 0.0657], ["N", 0.1667, 0.8333, 0.0657], ["N", 0.0, 0.0, 0.0657], ["N", 0.1667, 0.3333, 0.0657], ["N", 0.3333, 0.6667, 0.0657], ["N", 0.3333, 0.1667, 0.0657], ["N", 0.5, 0.5, 0.0657], ["N", 0.6667, 0.8333, 0.0657], ["N", 0.5, 0.0, 0.0657], ["N", 0.6667, 0.3333, 0.0657], ["N", 0.8333, 0.6667, 0.0657], ["N", 0.8333, 0.1667, 0.0657], ["Ga", 0.0, 0.5, 0.1055], ["Ga", 0.1667, 0.8333, 0.1055], ["Ga", 0.0, 0.0, 0.1055], ["Ga", 0.1667, 0.3333, 0.1055], ["Ga", 0.3333, 0.6667, 0.1055], ["Ga", 0.3333, 0.1667, 0.1055], ["Ga", 0.5, 0.5, 0.1055], ["Ga", 0.6667, 0.8333, 0.1055], ["Ga", 0.5, 0.0, 0.1055], ["Ga", 0.6667, 0.3333, 0.1055], ["Ga", 0.8333, 0.6667, 0.1055], ["Ga", 0.8333, 0.1667, 0.1055], ["N", 0.1667, 0.6667, 0.1185], ["N", 0.3333, 1.0, 0.1185], ["N", 0.1667, 0.1667, 0.1185], ["N", 0.3333, 0.5, 0.1185], ["N", 0.5, 0.8333, 0.1185], ["N", 0.5, 0.3333, 0.1185], ["N", 0.6667, 0.6667, 0.1185], ["N", 0.8333, 1.0, 0.1185], ["N", 0.6667, 0.1667, 0.1185], ["N", 0.8333, 0.5, 0.1185], ["N", 0.0, 0.8333, 0.1185], ["N", 1.0, 0.3333, 0.1185], ["Ga", 0.1667, 0.6667, 0.1582], ["Ga", 0.3333, 1.0, 0.1582], ["Ga", 0.1667, 0.1667, 0.1582], ["Ga", 0.3333, 0.5, 0.1582], ["Ga", 0.5, 0.8333, 0.1582], ["Ga", 0.5, 0.3333, 0.1582], ["Ga", 0.6667, 0.6667, 0.1582], ["Ga", 0.8333, 1.0, 0.1582], ["Ga", 0.6667, 0.1667, 0.1582], ["Ga", 0.8333, 0.5, 0.1582], ["Ga", 0.0, 0.8333, 0.1582], ["Ga", 1.0, 0.3333, 0.1582], ["N", 0.0, 0.5, 0.1712], ["N", 0.1667, 0.8333, 0.1712], ["N", 0.0, 0.0, 0.1712], ["N", 0.1667, 0.3333, 0.1712], ["N", 0.3333, 0.6667, 0.1712], ["N", 0.3333, 0.1667, 0.1712], ["N", 0.5, 0.5, 0.1712], ["N", 0.6667, 0.8333, 0.1712], ["N", 0.5, 0.0, 0.1712], ["N", 0.6667, 0.3333, 0.1712], ["N", 0.8333, 0.6667, 0.1712], ["N", 0.8333, 0.1667, 0.1712], ["Ga", 0.0, 0.5, 0.211], ["Ga", 0.1667, 0.8333, 0.211], ["Ga", 0.0, 0.0, 0.211], ["Ga", 0.1667, 0.3333, 0.211], ["Ga", 0.3333, 0.6667, 0.211], ["Ga", 0.3333, 0.1667, 0.211], ["Ga", 0.5, 0.5, 0.211], ["Ga", 0.6667, 0.8333, 0.211], ["Ga", 0.5, 0.0, 0.211], ["Ga", 0.6667, 0.3333, 0.211], ["Ga", 0.8333, 0.6667, 0.211], ["Ga", 0.8333, 0.1667, 0.211], ["N", 0.1667, 0.6667, 0.224], ["N", 0.3333, 1.0, 0.224], ["N", 0.1667, 0.1667, 0.224], ["N", 0.3333, 0.5, 0.224], ["N", 0.5, 0.8333, 0.224], ["N", 0.5, 0.3333, 0.224], ["N", 0.6667, 0.6667, 0.224], ["N", 0.8333, 1.0, 0.224], ["N", 0.6667, 0.1667, 0.224], ["N", 0.8333, 0.5, 0.224], ["N", 0.0, 0.8333, 0.224], ["N", 1.0, 0.3333, 0.224], ["H", 0.3333, 1.0, 0.2447], ["H", 0.1667, 0.1667, 0.2447], ["H", 0.3333, 0.5, 0.2447], ["H", 0.5, 0.8333, 0.2447], ["H", 0.6667, 0.6667, 0.2447], ["H", 0.6667, 0.1667, 0.2447], ["H", 0.8333, 0.5, 0.2447], ["H", 0.0, 0.8333, 0.2447], ["H", 1.0, 0.3333, 0.2447], ["O", 0.5161, 0.3671, 0.6383], ["O", 0.2562, 0.0977, 0.9643], ["O", 0.1502, 0.7511, 0.9604], ["O", 0.1979, 0.6265, 0.9278], ["Mg", 0.226, 0.1628, 0.7276], ["B", 0.0379, 0.2668, 0.903], ["B", 0.5335, 0.0872, 0.9392], ["O", 0.7872, 0.3049, 0.7041], ["O", 0.4224, 0.9486, 0.7914], ["B", 0.1451, 0.0323, 0.7807], ["O", 0.636, 0.3777, 0.7233], ["O", 0.6548, 0.8311, 0.9306], ["O", 0.4412, 0.9767, 0.716], ["B", 0.7909, 0.5895, 0.9312], ["O", 0.3615, 0.2139, 0.6057], ["O", 0.7436, 0.4922, 0.8542], ["B", 0.312, 0.8924, 0.7737], ["O", 0.6596, 0.1049, 0.7986], ["B", 0.7469, 0.7104, 0.7677], ["O", 0.0384, 0.0477, 0.6072], ["O", 0.0706, 0.3009, 0.7436], ["O", 0.6797, 0.2621, 0.8643], ["O", 0.8747, 0.1554, 0.8177], ["B", 0.213, 0.5129, 0.9209], ["O", 0.9189, 0.6661, 0.9443], ["B", 0.041, 0.5341, 0.8564], ["O", 0.7834, 0.7097, 0.8372], ["B", 0.788, 0.405, 0.8634], ["B", 0.5069, 0.3112, 0.7329], ["B", 0.5522, 0.2069, 0.8564], ["B", 0.3053, 0.8551, 0.6692], ["O", 0.9815, 0.7708, 0.6462], ["B", 0.4447, 0.0032, 0.6302], ["O", 0.4286, 0.149, 0.8494], ["O", 0.1939, 0.4745, 0.7103], ["B", 0.8481, 0.8121, 0.8899], ["B", 0.7075, 0.7572, 0.9433], ["O", 0.5583, 0.6099, 0.8179], ["O", 0.428, 0.5341, 0.7762], ["O", 0.8198, 0.045, 0.6714], ["O", 0.8546, 0.704, 0.6064], ["O", 0.1464, 0.3031, 0.6054], ["O", 0.1457, 0.6324, 0.8737], ["O", 0.1172, 0.0727, 0.7591], ["O", 0.1457, 0.5346, 0.754], ["B", 0.478, 0.6867, 0.617], ["O", 0.6108, 0.7622, 0.6051], ["O", 0.0335, 0.2218, 0.877], ["O", 0.4535, 0.1253, 0.6388], ["B", 0.5108, 0.4966, 0.7625], ["O", 0.4653, 0.5009, 0.964], ["Mg", 0.1225, 0.4195, 0.6334], ["O", 0.1082, 0.7948, 0.6058], ["B", 0.3388, 0.4589, 0.9525], ["O", 0.0428, 0.3782, 0.671], ["O", 0.083, 0.2621, 0.791], ["O", 0.9167, 0.4375, 0.8702], ["B", 0.9496, 0.1355, 0.9488], ["O", 0.1723, 0.1937, 0.6932], ["B", 0.4482, 0.6007, 0.8014], ["Mg", 0.2414, 0.0028, 0.8388], ["O", 0.1056, 0.4046, 0.9082], ["Mg", 0.2196, 0.6796, 0.8148], ["B", 0.232, 0.6749, 0.7545], ["B", 0.6087, 0.4227, 0.6601], ["O", 0.9593, 0.9109, 0.905], ["O", 0.6696, 0.3812, 0.9642], ["B", 0.1243, 0.1293, 0.6699], ["O", 0.1373, 0.2055, 0.646], ["B", 0.0848, 0.8836, 0.6609], ["B", 0.6968, 0.69, 0.8156], ["O", 0.5392, 0.8542, 0.8915], ["O", 0.4444, 0.3718, 0.748], ["B", 0.7914, 0.7933, 0.7214], ["B", 0.0137, 0.1998, 0.8145], ["B", 0.011, 0.6311, 0.9547], ["O", 0.2152, 0.7477, 0.7763], ["Mg", 0.8722, 0.2207, 0.6861], ["O", 0.8611, 0.1515, 0.9644], ["O", 0.4879, 0.9837, 0.6058], ["O", 0.3261, 0.8561, 0.8873], ["B", 0.4217, 0.5807, 0.6654], ["B", 0.0059, 0.2535, 0.7684], ["B", 0.6916, 0.34, 0.7014], ["B", 0.137, 0.4373, 0.7354], ["O", 0.397, 0.8937, 0.6483], ["O", 0.5199, 0.0789, 0.9665], ["B", 0.7979, 0.1529, 0.7951], ["B", 0.7908, 0.9256, 0.6827], ["O", 0.3144, 0.7753, 0.6897], ["B", 0.9869, 0.7576, 0.6188], ["B", 0.1674, 0.4494, 0.6835], ["O", 0.6072, 0.2158, 0.9266], ["B", 0.1578, 0.0904, 0.9477], ["O", 0.2105, 0.3657, 0.964], ["O", 0.7349, 0.3554, 0.6056], ["O", 0.8286, 0.8006, 0.7482], ["O", 0.299, 0.9631, 0.753], ["O", 0.7427, 0.4596, 0.9204], ["B", 0.7925, 0.6321, 0.857], ["B", 0.2441, 0.7017, 0.9511], ["B", 0.6424, 0.838, 0.9027], ["O", 0.8297, 0.919, 0.7094], ["B", 0.6531, 0.6565, 0.6836], ["O", 0.6339, 0.3399, 0.6759], ["B", 0.6715, 0.3469, 0.9378], ["O", 0.2315, 0.8246, 0.843], ["Mg", 0.7233, 0.7152, 0.6345], ["O", 0.3518, 0.6493, 0.6061], ["O", 0.0527, 0.5284, 0.8301], ["B", 0.0844, 0.0227, 0.8994], ["O", 0.6524, 0.5724, 0.7626], ["O", 0.1741, 0.0959, 0.92], ["O", 0.9855, 0.4561, 0.6087], ["O", 0.7667, 0.7653, 0.7931], ["O", 0.9826, 0.5076, 0.9646], ["O", 0.0565, 0.9858, 0.6661], ["O", 0.864, 0.1954, 0.7704], ["O", 0.4108, 0.1713, 0.7275], ["O", 0.3328, 0.5115, 0.9274], ["B", 0.2353, 0.7689, 0.8673], ["B", 0.0781, 0.1537, 0.8608], ["B", 0.4463, 0.2341, 0.6275], ["O", 0.1237, 0.0654, 0.872], ["O", 0.7175, 0.796, 0.6692], ["O", 0.7532, 0.7878, 0.9697], ["O", 0.336, 0.7487, 0.7366], ["O", 0.1725, 0.9957, 0.803], ["O", 0.7176, 0.6687, 0.7088], ["B", 0.1064, 0.1757, 0.619], ["O", 0.5509, 0.1129, 0.7566], ["O", 0.6754, 0.5671, 0.6628], ["B", 0.4462, 0.8933, 0.9007], ["O", 0.8592, 0.702, 0.8805], ["O", 0.0857, 0.169, 0.8337], ["B", 0.8473, 0.3365, 0.6088], ["O", 0.2008, 0.8864, 0.6704], ["O", 0.028, 0.0707, 0.9597], ["B", 0.4307, 0.0562, 0.7382], ["O", 0.7146, 0.6547, 0.929], ["O", 0.491, 0.6328, 0.6409], ["O", 0.3675, 0.6465, 0.8102], ["O", 0.4995, 0.5941, 0.687], ["B", 0.5472, 0.0595, 0.7812], ["O", 0.8382, 0.2085, 0.6073], ["O", 0.2771, 0.5129, 0.6641], ["O", 0.4719, 0.9695, 0.9239], ["O", 0.7341, 0.8262, 0.8857], ["O", 0.9675, 0.1667, 0.9221], ["B", 0.3653, 0.8362, 0.7144], ["O", 0.3498, 0.718, 0.9664]]}, "definitions": "The barrier for holes is the channel's valence edge less the insulator's, and that for electrons is the insulator's conduction edge less the channel's. By our own rule, the glass's valence edge passes over one filled level for every 20 anions, which in oxides usually puts it 0.2 to 0.7 eV under the highest, and with nitrogen can put it further. Its conduction edge passes over up to as many empty levels that are spread over fewer than ten atoms.", "run_times": ["r²SCAN and HSE06 on the channel's crystal (4 atoms): 11 s on 16 vCPUs (Intel Xeon).", "melt, quench and vibrations of the glass with PET-MAD, 6 runs (130 atoms): 1,581 to 2,892 s each on 4 vCPUs (AMD EPYC, Intel Xeon).", "r²SCAN relaxation of the glass in the DFT code, 6 runs (130 atoms): 589 to 1,254 s each on 16 vCPUs (Intel Xeon).", "levels of the glass in the DFT code, once with HSE06 and twice with dielectric-dependent PBE0, 6 runs (130 atoms): 321 to 657 s each on 16 vCPUs (Intel Xeon).", "melt and quench of the insulator on the channel with PET-MAD, 10 runs (319 atoms): 983 to 3,381 s each on 16 vCPUs (AMD EPYC, Intel Xeon).", "r²SCAN relaxation of the stack in the DFT code, 10 runs (409 atoms): 457 to 1,528 s each on 16 vCPUs (Intel Xeon)."]}